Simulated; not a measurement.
{"formula": "Zr6CoPd", "space_group": "I4/mmm", "property": "plasma frequency and Fermi velocity", "method": {"name": "r²SCAN", "program": "The DFT code and BoltzTraP2 26.3.1", "known_error": "In our tests on 28 metals, its plasma frequencies missed the measured ones by 13% in the median and were mostly too high, most of all in the magnets Fe and FeSn, at 1.7 and 2.6 times the measured."}, "notes": ["BoltzTraP2 interpolated the bands from 739 irreducible k-points. The sums over the Fermi surface are at 300 K, without spin–orbit coupling. The plasma frequency is Drude's, unscreened. All electrons are taken to have one mean free path λ, which isn't calculated. Correlations that make electrons heavier are left out.", "These are the figures of the magnetic order that is given, and can change much with that order.", "The remaining notes are on the crystal's structure and ground state.", "r²SCAN puts the magnetic metals Cr, Fe and Co too low in energy beside many of their compounds, so one that has been made can seem unstable, most of all where that element is among its competing phases.", "r²SCAN can give a metal moments that are too large, or that the real one lacks, and can choose the wrong order."], "values": {"plasma_frequency_eV": 3.45, "rms_fermi_velocity_1e5_m_per_s": 3.28, "resistivity_times_mean_free_path_1e-16_ohm_m2": 14.8, "lowest_plasma_frequency_eV": 3.1, "highest_plasma_frequency_eV": 3.61, "resistivity_times_mean_free_path_along_best_axis_1e-16_ohm_m2": 13.8, "resistivity_times_mean_free_path_along_worst_axis_1e-16_ohm_m2": 17.5, "spin_polarisation_of_current_percent": 11}, "structure": {"cell": {"a": 4.612, "c": 15.321}, "sites": [["Zr", "4e", 0, 0, 0.2483], ["Zr", "8g", 0, 0.5, 0.1092], ["Co", "2a", 0, 0, 0], ["Pd", "2b", 0, 0, 0.5]], "relaxed_in": "r²SCAN", "starting_structure": "a calculated one from the Alexandria database"}, "ground_state": {"method": "r²SCAN", "program": "dft", "energy_above_hull_meV_per_atom": 50, "magnetic_order": "ferromagnetic"}, "notes_on_the_results": {"notes": ["The plasma frequency is 3.61 eV in the ab plane and 3.10 along c, with a root mean square of 3.45.", "The resistivity times λ is 13.8 × 10⁻¹⁶ Ω m² in the ab plane and 17.5 along c, with a harmonic mean of 14.8.", "The mean plasma frequency is 2.57 eV for the majority spin and 2.30 eV for the minority spin, which add in squares. In these sums the two spins have 0.39 and 0.47 states per eV and atom, with root-mean-square velocities of 3.65 and 2.95 × 10⁵ m/s. With one relaxation time, the current's spin polarisation is 11%, in favour of the majority spin."]}, "run_times": {"this_property": ["r²SCAN single point with band energies, 7 runs (8 atoms, 576 k-points, spin-polarised): from 11 s (bands at 117 k-points) to 30 s (bands at 320 k-points) on 16 vCPUs (AMD EPYC), summing to 2.6 min.", "BoltzTraP2, band interpolation and Boltzmann transport, 4 runs (8 atoms, 16 bands): from 6 s (60 irreducible k-points) to 16 s (739 irreducible k-points) on 4 vCPUs (AMD EPYC), summing to 38 s.", "Together these used 44 vCPU-minutes."]}}